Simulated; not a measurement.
{"formula": "Ta3WMo4", "space_group": "P4/mmm", "property": "orbital make-up of the electronic states", "method": {"name": "r²SCAN, with Löwdin's projections of the states", "program": "our DFT code", "known_error": "In our tests on 61 crystals, our DFT code and VASP agreed within 0.05 eV on a centre and 1 point on a share nine times in ten, but another choice of orbitals often changes a share by 10 to 60% of itself, and typically moves a centre by 0.1 eV, or by 0.3 for an early metal's d and 0.7 for a metal's p."}, "notes": ["Our DFT code projects the states on free atoms' orbitals, made orthogonal by Löwdin's method, and our own script averages over energy, so counts and shares are approximate.", "A shell's centre is the mean energy of the middle 80% of its filled states, over all its element's atoms, and its marks are the means around their 10% and 90% points. Its count includes its share of the bonds, so a formally empty shell has one too.", "Energies are from the Fermi level, and states are counted down to −17 eV. A shell may have gaps between its marks, so its centre is a mean and needn't be a level. Weight in a distant band can pull a mark far out, and the centre too.", "Densities of states are of both spins, and are converged to about 5%, except beside narrow peaks and in dips. Those at the Fermi level are averaged over about 0.1 eV, so beside a steep edge they take in its tail.", "The rest of the states lies in shells that aren't named, such as most elements' outer s, or in no orbital, as between the atoms. Most metals' empty p shells aren't projected on, so their neighbours' counts and shares take in part of that weight.", "These states are calculated without spin–orbit coupling, which would split Ta 5d and W 5d."], "structure": {"cell": {"a": 3.2, "c": 12.82}, "sites": [["Ta", "1a", 0, 0, 0], ["Ta", "2g", 0, 0, 0.2512], ["W", "1b", 0, 0, 0.5], ["Mo", "2h", 0.5, 0.5, 0.1265], ["Mo", "2h", 0.5, 0.5, 0.379]], "relaxed_in": "r²SCAN", "starting_structure": "a calculated one from the Alexandria database"}, "values": {"filled_shells": {"Ta 5d": {"electrons_per_atom": 3.9, "centre_eV": -2.18, "lower_mark_eV": -4.1, "upper_mark_eV": -0.6}, "W 5d": {"electrons_per_atom": 4.8, "centre_eV": -2.68, "lower_mark_eV": -4.5, "upper_mark_eV": -0.9}, "Mo 4d": {"electrons_per_atom": 5.3, "centre_eV": -2.23, "lower_mark_eV": -4.3, "upper_mark_eV": -0.6}}, "states_at_the_fermi_level_per_eV_per_atom": 0.5, "mean_states_per_eV_per_atom_in_ranges_from_the_fermi_level": {"−1.5 to 0 eV": 1.16, "−0.3 to 0 eV": 0.55, "0 to 0.3 eV": 0.45, "0 to 1.5 eV": 0.44}, "shares_at_the_fermi_level_percent": {"Mo 4d": 51, "Ta 5d": 24, "W 5d": 6, "the rest": 20}, "states_at_the_fermi_level_per_eV_per_atom_of_its_element": {"Ta 5d": 0.32, "W 5d": 0.23, "Mo 4d": 0.5}}, "ground_state": {"method": "r²SCAN", "program": "our DFT code", "energy_above_hull_meV_per_atom": 14, "magnetic_order": "none"}, "notes_on_the_results": {"notes": ["Within 1.5 eV of the Fermi level the density of states, per eV and atom and averaged over about 0.1 eV, is highest (1.78) at −1.00 eV. It stays above half of that from −2.78 to −0.38 eV, which reaches beyond those 1.5 eV. Within 1.5 eV of the Fermi level it is lowest (0.29) at +0.95 eV."]}, "run_times": {"this_property": ["Our DFT code, r²SCAN single point with density of states (8 atoms, 363 k-points, 2,205-point k-mesh for the density of states): 13 s on 16 vCPUs (AMD EPYC)."]}}